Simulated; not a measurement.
{"formula": "Zr2Ir5Ga", "space_group": "Pbam", "property": "optical response and colour of a metal", "method": {"name": "r²SCAN", "program": "dft", "known_error": "In our tests on 21 metals, its reflectance near 633 nm missed the measured one by 4 percentage points in the median, but by 19 to 28 in copper, TiN and AuAl₂, and in an earlier test by 38 in VN."}, "notes": ["The spectrum is that of independent particles, without local fields or spin–orbit coupling. The free electrons' damping isn't calculated, but taken as 0.1 eV. The transitions between bands are smeared by 0.1 eV, and their lifetimes, which would smooth peaks and dips, are left out.", "A reflectance is a flat surface's at normal incidence, and the colour is that of its mirror reflection in daylight. They and ε are means over polarisations. The film is free-standing and has that mean ε, and the sunlight is AM1.5G. The sphere is far smaller than the wavelength, and a value for a range is a mean over photon energy. The dip is the lowest clear local minimum from 390 to 750 nm, and its place is only rough.", "The lowest plasmon is taken as the first energy at which ε₁ rises through zero with an ε₂ under 2, or under 5 if that zero is sharp. The strongest peak of energy loss can lie far higher. Over 8 eV ε₁ often grazes zero, so the plasmon can be many eV wide, and another zero could have counted. Its energy hasn't been tested against measurement."], "structure": {"cell": {"a": 5.559, "b": 11.067, "c": 4.051}, "sites": [["Zr", "4g", 0.2027, 0.1358, 0], ["Ir", "2b", 0, 0, 0.5], ["Ir", "4g", 0.2055, 0.3854, 0], ["Ir", "4h", 0.0445, 0.7528, 0.5], ["Ga", "2d", 0, 0.5, 0.5]], "relaxed_in": "r²SCAN", "starting_structure": "a guess, made by putting other elements into another crystal's structure, and relaxing or resizing it with learned potentials"}, "values": {"unscreened_plasma_energy_of_free_electrons_eV": 2.66, "least_unscreened_plasma_energy_over_polarisations_eV": 2.4, "polarisation_of_plasmon_and_onset": "along a", "lowest_plasmon_eV": 14.43, "interband_onset_eV": null, "reflectance_percent": {"450 nm": 55, "550 nm": 53, "633 nm": 50, "650 nm": 50}, "permittivity_at_633_nm": {"ε1": 17, "ε2": 22}, "dip_in_reflectance": {"wavelength_nm": 660, "reflectance_percent": 50}, "interband_ε2": {"0.5 eV": 52, "0.75 eV": 42, "1 eV": 34, "1.25 eV": 28, "1.5 eV": 26, "2 eV": 22, "3 eV": 28, "5 eV": 13}, "colour_CIELAB": {"L*": 78, "a*": -1, "b*": -2, "C*": 2}, "sunlight_absorbed_by_an_opaque_piece_percent": 45, "daylight_through_a_10_nm_film_percent": 16, "width_of_hyperbolic_range_eV": 0.0, "absorption_of_a_small_sphere_in_water_um2_per_um3": {"400 to 700 nm": 7.0, "700 to 1350 nm": 3.7}, "mean_interband_ε2_from_800_to_2500_nm": 35}, "ground_state": {"method": "r²SCAN", "program": "dft", "energy_above_hull_meV_per_atom": 0, "magnetic_order": "none"}, "notes_on_the_results": {"notes": ["The free electrons' plasma energy is 2.66 eV (2.9 along a, 2.4 along b and 2.7 along c). The plasmon is given for light polarised along a, where the crystal conducts best. That polarisation's ε₁ first rises through zero at 0.50 eV, but with an ε₂ of 66 that is too damped to count as a plasmon. The lowest zero that is sharp, or has little loss, is the plasmon at 14.43 eV.", "Up to 8 eV, the mean ε₂ of the transitions between bands has a local peak of 29 at 2.8 eV. For light polarised along a, the ε₂ of the transitions between bands is already over 1 at 0.3 eV, the lowest energy that is looked at, so no onset is given. A clear window, in which it stays under 1 just above the plasmon, is looked for only where the plasmon lies under 5 eV.", "At 633 nm, depending on the polarisation, it reflects 51% along a, 52% along b and 48% along c, a contrast of 4 points.", "The absorption of a small sphere of it in water has no strong, clear peak between 0.5 and 5 eV, but rises to 42 μm² per μm³ by 5 eV. The sphere's plasmon needs ε₁ near −3.5 and a small ε₂.", "From 0.32 eV to 0.50 eV, ε₁ is negative for one polarisation and positive for another, and that is the widest of several such stretches. But to count as hyperbolic it has to be larger in size than ε₂ in both, and no such range is 0.05 eV wide. Within that stretch it comes nearest at 0.34 eV, where ε is −6.2 + 93i along a, 5.5 + 67i along b and 1.6 + 64i along c."]}, "run_times": {"this_property": ["r²SCAN single point with independent-particle optics (16 atoms, 240 k-points, 120-point k-mesh for the optics, 270 bands, k·p interpolation between the k-points): 4.3 min on 4 vCPUs (Intel Xeon)."]}}